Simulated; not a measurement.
{"formula": "Fr2PmAgBr6", "space_group": "Fm-3m", "property": "relaxed structure and formation energy", "method": {"name": "r²SCAN+rVV10", "program": "our DFT code", "known_error": "On compounds with a large volume per atom in our tests, it missed measured formation enthalpies by 0.06 eV per atom and volumes by 1.7% on average."}, "notes": ["DFT took every step of the relaxation. No distortion of lower symmetry was looked for, except any that an order of spins or orbitals brings, so the crystal may be unstable against one.", "The values with spin–orbit coupling rest on a further run, with no atom moved. All the others leave it out.", "The hull is built from a list of measured and predicted phases of these elements, in the same method. Most of those were relaxed by a learned potential and then loosely by DFT, which in a few left the potential's cell as it was.", "The density takes Pm's mass number as 145.", "Our list of phases has no other structure of this formula, so none was compared.", "Nearly all the compounds of Fr from which the hull is built are copies of like elements' compounds, so a missing competing phase is likelier than usual.", "Pm is calculated as trivalent, with its 4f electrons held in the core, so their moment and levels are left out. Its PAW file is pslibrary's, regenerated with an added f projector that was set by agreement with VASP.", "Holding 4f in the core leaves false steps in formation energy from one lanthanide to the next. The energy above the hull mostly cancels these steps. A frozen 4f shell overstates the lanthanides' contraction. In our r²SCAN tests against measured cells, insulators' volumes were typically 2% too large with Pr or Nd and 1 to 2% too small with Dy to Tm, against 0.5% too large with Y, La or Lu.", "r²SCAN+rVV10 puts Cu's and Ag's filled d levels too high, so such a compound's gap is typically 1 to 2 eV too narrow, and can close.", "Its values with spin–orbit coupling are our DFT code's without it, plus the changes that VASP finds in r²SCAN, since our DFT code can't add it with our PAW files that hold 4f electrons in the core."], "structure": {"cell": {"a": 11.318}, "sites": [["Fr", "8c", 0.25, 0.25, 0.25], ["Ag", "4a", 0, 0, 0], ["Pm", "4b", 0.5, 0.5, 0.5], ["Br", "24e", 0.2488, 0, 0]], "relaxed_in": "r²SCAN+rVV10", "before_relaxation": {"source": "a guess, made by putting other elements into another crystal's structure, with its cell estimated from like compounds, by learned potentials and a fit to DFT's volumes", "space_group": "Fm-3m", "cell": {"a": 11.533}, "sites": [["Fr", "8c", 0.25, 0.25, 0.25], ["Ag", "4a", 0, 0, 0], ["Pm", "4b", 0.5, 0.5, 0.5], ["Br", "24e", 0.2507, 0, 0]]}}, "values": {"formation_energy_eV_per_atom": -1.793, "energy_above_hull_meV_per_atom": 0, "band_gap_eV": 3.79, "gap_is_direct": false, "least_direct_gap_eV": 3.97, "density_g_per_cm3": 5.4, "volume_Å3_per_atom": 36.25, "magnetic_order_without_4f_moments": "none", "formation_energy_with_spin_orbit_eV_per_atom": -1.786, "band_gap_with_spin_orbit_eV": 3.7, "least_direct_gap_with_spin_orbit_eV": 3.85, "dimensions_of_bonding": 3, "is_polar": false, "nearest_neighbours_Å": {"Ag–Br": 2.82, "Pm–Br": 2.84, "Fr–Br": 4.0}, "neighbours": {"Fr": "12 Br at 4.00 Å [FrBr₁₂ cuboctahedron]", "Ag": "6 Br at 2.82 Å [AgBr₆ octahedron]", "Pm": "6 Br at 2.84 Å [PmBr₆ octahedron]", "Br": "1 Ag at 2.82 Å, 1 Pm at 2.84 Å and 4 Fr at 4.00 Å"}, "lowest_mixture_of_other_formulas": [{"formula": "Fr3Pm2Br9", "space_group": "R-3c", "share_of_atoms": 0.467, "formation_energy_eV_per_atom": -2.134, "structure_is_by_analogy": true}, {"formula": "Fr3PmBr6", "space_group": "C2/c", "share_of_atoms": 0.333, "formation_energy_eV_per_atom": -2.102, "structure_is_by_analogy": true}, {"formula": "AgBr", "space_group": "Fm-3m", "share_of_atoms": 0.2, "formation_energy_eV_per_atom": -0.436, "structure_is_from": "the Materials Project"}], "energy_above_that_mixture_meV_per_atom": -9}, "notes_on_the_results": {"notes": ["Through its 6 Br, Ag shares corners with 6 Pm. Through its 6 Br, Pm shares corners with 6 Ag. That count leaves out Fr.", "The formation energy is relative to bcc Fr (a calculated form, as the solid has never been made), fcc Ag, double hcp Pm and solid Br₂.", "The relaxed crystal is itself among the listed phases, one built by analogy with a form of Cs₂AgCeBr₆.", "Promethium and francium have no stable isotopes, so this crystal is radioactive.", "No moments survive from a start with parallel spins.", "The band gap is indirect, from L to Γ. The least direct gap lies at L.", "In VASP's r²SCAN, the gap with spin–orbit coupling is 3.73 eV, against 3.83 eV without it."]}, "run_times": {"relaxation_and_ground_state": ["Our DFT code, r²SCAN+rVV10 single point (10 atoms, 3×3×3 k-mesh, spin-polarised): 58 s on 4 vCPUs (Intel Xeon).", "Our DFT code, r²SCAN+rVV10 relaxation (10 atoms, 3×3×3 k-mesh, 6 steps): 2.2 min on 4 vCPUs (Intel Xeon).", "Our DFT code, r²SCAN+rVV10 relaxation (10 atoms, 5×5×5 k-mesh, 2 steps): 23 s on 16 vCPUs (Intel Xeon).", "Our DFT code, r²SCAN+rVV10 single point with band energies, 3 runs (10 atoms, 3×3×3 k-mesh): from 29 s (bands at 11 k-points) to 38 s (bands at 22 k-points) on 4 vCPUs (Intel Xeon), summing to 1.7 min."]}}